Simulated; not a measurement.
{"formula": "ScPt2Zn3", "space_group": "P6/mmm", "property": "electric field gradients and quadrupole couplings", "method": {"name": "r²SCAN", "program": "dft", "known_error": "These runs use's own PAW data, which differ from the ground state's."}, "notes": ["The gradients are for atoms at rest. Vzz is the tensor's principal value of largest size. A coupling is the size of eQVzz/h, for the isotope's tabulated quadrupole moment Q (Stone, IAEA, INDC(NDS)-0833, 2021).", "Spin–orbit coupling is left out, which can move the gradients at and beside Pt. In our tests it moved some heavy elements' by next to nothing, and Bi's in Bi₂Se₃ by over half.", "We haven't compared a gradient at Pt with measurement, so the known error doesn't cover it."], "caution": "Some of these results are doubtful; see the notes after them.", "values": {"sites": {"Sc": {"Vzz_1e21_V_per_m2": 8.2, "asymmetry": 0.0, "isotope": "45Sc", "quadrupole_coupling_size_MHz": 43.6, "highest_NQR_line_MHz": 9.35}, "Pt": {"Vzz_1e21_V_per_m2": 7.6, "asymmetry": 0.0, "Vzz_axis": "along c"}, "Zn": {"Vzz_1e21_V_per_m2": 8.7, "asymmetry": 0.53, "isotope": "67Zn", "quadrupole_coupling_size_MHz": 25.7, "highest_NQR_line_MHz": 7.34}}}, "structure": {"cell": {"a": 5.105, "c": 4.283}, "sites": [["Sc", "1a", 0, 0, 0], ["Pt", "2c", "1/3", "2/3", 0], ["Zn", "3g", 0.5, 0, 0.5]], "relaxed_in": "r²SCAN", "starting_structure": "a calculated one from the Alexandria database"}, "ground_state": {"method": "r²SCAN", "program": "dft", "energy_above_hull_meV_per_atom": 42, "magnetic_order": "none"}, "notes_on_the_results": {"notes": ["At Pt, a coarser mesh of k-points changes the gradient by 8%.", "By Löwdin's projections in the DFT code, Pt's d orbitals hold 9.26 electrons, and dxy + dx²−y² − (dxz + dyz)/2 − dz² is +0.03, with z along the axis of Vzz. These counts move charge from anions to cations, so they compare only between sites with like neighbours, and to about 0.03 electron. A positive imbalance makes Vzz more positive, but uneven p orbitals, which aren't counted, often outweigh it.", "The gradient at Pt is what is left of large parts that cancel.", "At Sc and Zn, a coarser mesh of k-points may change the gradient by up to a quarter, or by 0.04 × 10²¹ V/m² where it is small."]}, "run_times": {"this_property": ["r²SCAN single point with electric field gradients (6 atoms, 4,864 k-points): 79 s on 4 vCPUs (Intel Xeon).", "r²SCAN single point with electric field gradients on a coarser k-mesh as a check (6 atoms, 2,535 k-points): 14 s on 4 vCPUs (Intel Xeon).", "r²SCAN single point (6 atoms, 1,200 k-points): 13 s on 4 vCPUs (AMD EPYC).", "Together these used 7.1 vCPU-minutes."]}}